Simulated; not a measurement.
{"material": "amorphous SiO₂/largely crystalline HfO₂ with an oxide layer of 75% Zr and 25% Al", "family": "dipole layers between amorphous silica and largely crystalline hafnia", "design": {"dopant": "Zr", "codopant": "Al", "share": 25}, "added_cations_1e14_per_cm2": {"Al": 1.81, "Zr": 5.44}, "method": "Learned potentials made this structure. NEP89 quenched the two films, and PET-MAD relaxed them, and then, with every mass set to 25 u, melted the middle of the stack at 5000 K, held it at 3200 K for 4.5 ps, cooled it to 1400 K in 9 ps and then to 100 K, and relaxed it. r²SCAN at 500 eV (PAW, Γ point, dipole correction) then relaxed it for up to 12 steps, towards 0.12 eV/Å. Atoms tagged 0 stayed where the potentials put them, and those tagged 2 moved as one body. The undoped stacks' and crystalline oxides' values were calculated beforehand in the DFT code, with the same PAW files. A threshold shift is the vacuum step of a blank, which is the same stack with a layer of HfO₂, less this stack's.", "check_against_measurements": "This method missed its check: for six elements, differences between mean shifts were 0.32 V off, where 0.25 was allowed and predicting no change gives 0.44. That supports a large change's direction, and not its size. The other quantities are unchecked. Measured with Al alone, in other stacks: +40 mV for each 10¹⁴/cm² (Suarez-Segovia et al., IEEE Electron Device Letters), and +0.12 V for 0.56 nm of its oxide (Zheng et al., IEEE Transactions on Electron Devices, 2022). No measured shift was compared for Zr.", "limits": "There is no silicon channel, gate metal or fixed charge, and the layer was put at the interface by hand. The potentials have no explicit long-range electrostatics. PET-MAD's energies favour large dipoles more than r²SCAN's do, so it probably exaggerates differences between layers. The slab's free faces can set its gap. The melt's height is fixed by an assumed volume for each oxide, which the added thickness mostly repeats.", "note": "This is one small glass. Its step scatters from glass to glass by 0.6 to 1.2 V, depending on the layer, so only the mean of many is a prediction. A state's shares are as the DFT code divides it among the atoms, and another division would give other shares.", "zero_of_the_shifts": "The blank only adds HfO₂ to HfO₂, which should shift nothing, yet its vacuum step lies 0.26 ± 0.05 V from that of the stack with no layer, for an unknown cause. So the zero of these shifts is unsure by about that much, and those from the blank were mostly more negative than the measured ones. This layer's mean shift is negative from the blank and positive from the stack with no layer, so the calculation doesn't show which way it moves a threshold.", "threshold_shift_of_all_cells_V": {"mean": -0.049, "standard_error": 0.066, "cells": 128, "mean_from_the_stack_with_no_layer": 0.216}, "r2SCAN": {"vacuum_step_hafnia_less_silica_eV": -2.523, "slab_gap_eV": 3.875, "highest_filled_state_shares": {"O": 0.96, "Si": 0.02, "Hf": 0.0, "Zr": 0.02, "Al": 0.0}, "lowest_empty_state_shares": {"O": 0.4, "Si": 0.0, "Hf": 0.6, "Zr": 0.0, "Al": 0.0}, "threshold_shift_V": 0.137, "largest_force_left_eV_per_angstrom": 0.077, "dopants": {"Al": {"effective_coordination_number": 3.91, "oxygen_bond_angstrom": 1.762, "share_of_its_oxygens_on_Si": 0.38, "share_of_its_oxygens_on_Hf": 0.75}, "Zr": {"effective_coordination_number": 4.83, "oxygen_bond_angstrom": 2.05, "share_of_its_oxygens_on_Si": 0.43, "share_of_its_oxygens_on_Hf": 0.43}}, "Si_O_Si_bridges": 40, "oxygens_on_one_Si": 16, "O_O_bonds": 0}, "structure_from_the_learned_potentials": {"cell_angstrom": [10.5, 10.5, 29.0], "elements": "O Si Si Si O O O Si O O O Si Si O Si O Si Si Si O Si O O Si O O O Si Si O O O O O Si O O Si O O Si O O O O Si O O Si O O O O Si O Si O O O Si Si O O Si O O O O O O O O Hf O O Hf O O O O Hf O O Hf Hf O Hf O O O Hf O Hf O O O O O Hf O Hf O O O Hf O O Hf O O Hf Hf O O Hf O O O O Hf Hf O O O O Hf O Hf O O Hf O O O Hf O O O Hf O Hf O O Hf O O O Zr O Zr O Zr Zr Al O Zr O O Al O O O O O Zr O O", "tags": "11100011111001000110111001011001110001011000001100101011000001110010000121212211121221122211111221212111221211112122221122111122221211222222112111111111111111111111111", "positions_angstrom": [[1.766, 6.918, 15.174], [3.76, 3.912, 11.4], [6.761, 6.928, 9.105], [1.159, 3.825, 5.934], [6.919, 7.622, 5.95], [6.469, 1.469, 6.171], [9.98, 4.38, 9.924], [8.37, 4.328, 10.279], [8.568, 0.833, 13.192], [7.268, 0.649, 10.957], [3.334, 8.253, 10.681], [8.874, 3.632, 6.26], [10.361, 4.846, 8.435], [8.525, 1.95, 16.481], [3.841, 4.795, 5.738], [1.033, 4.197, 7.521], [7.846, 0.888, 6.849], [8.208, 1.294, 9.84], [3.224, 9.79, 10.117], [4.77, 3.497, 5.339], [6.539, 7.682, 12.178], [9.784, 0.874, 10.03], [2.758, 0.845, 14.67], [8.081, 8.376, 6.834], [1.217, 0.791, 8.171], [8.224, 4.306, 11.881], [1.856, 8.238, 7.352], [6.128, 9.932, 16.49], [0.462, 10.497, 9.353], [8.982, 2.022, 6.553], [10.392, 9.069, 8.804], [7.679, 9.358, 16.541], [7.457, 8.993, 12.412], [7.211, 6.522, 13.089], [2.26, 1.358, 7.068], [3.602, 4.779, 7.337], [3.718, 9.927, 8.561], [7.341, 0.11, 12.478], [2.317, 4.683, 5.146], [7.91, 2.874, 9.754], [1.334, 3.953, 12.849], [7.567, 8.204, 8.393], [1.594, 2.268, 5.919], [10.159, 4.002, 5.308], [4.715, 6.122, 5.416], [6.066, 3.047, 6.222], [6.303, 7.454, 10.57], [4.133, 0.203, 11.052], [0.318, 7.854, 7.827], [0.245, 6.421, 8.601], [2.663, 6.741, 12.773], [8.157, 9.908, 6.292], [2.159, 4.185, 11.459], [4.162, 3.597, 8.28], [0.573, 2.55, 12.729], [1.246, 6.732, 13.572], [7.372, 3.883, 5.698], [3.384, 2.216, 7.88], [7.768, 0.681, 8.434], [3.17, 9.232, 7.185], [5.41, 7.195, 6.426], [4.168, 3.846, 9.85], [7.581, 5.566, 9.537], [3.498, 8.028, 12.276], [5.585, 6.609, 7.941], [2.811, 0.039, 6.292], [2.928, 9.311, 13.161], [9.612, 7.793, 6.706], [8.996, 4.578, 7.582], [4.389, 8.449, 6.494], [5.712, 3.369, 7.794], [0.451, 5.366, 13.154], [4.195, 0.089, 23.426], [4.562, 5.416, 20.021], [5.667, 0.09, 22.041], [2.28, 9.214, 18.328], [2.902, 8.846, 23.798], [8.187, 7.088, 21.846], [5.877, 10.004, 18.126], [6.328, 8.728, 20.262], [3.766, 7.548, 15.991], [8.191, 3.589, 21.848], [9.329, 3.388, 14.439], [4.195, 3.589, 23.428], [6.779, 5.342, 22.332], [6.253, 7.046, 18.256], [10.378, 7.227, 19.707], [5.662, 7.09, 22.038], [0.096, 1.839, 23.849], [0.096, 8.84, 23.851], [9.898, 3.716, 16.378], [1.119, 8.948, 20.159], [9.44, 3.787, 20.176], [10.273, 1.99, 20.196], [3.599, 7.482, 17.949], [2.942, 0.09, 21.84], [5.343, 8.838, 23.854], [3.759, 9.159, 19.798], [9.447, 3.589, 23.429], [0.464, 8.118, 13.366], [1.529, 5.344, 22.327], [4.37, 3.014, 15.887], [9.121, 4.047, 18.265], [1.152, 2.797, 16.697], [1.532, 1.841, 22.325], [0.411, 7.092, 22.036], [4.622, 4.983, 12.241], [6.782, 1.839, 22.334], [5.984, 0.923, 15.969], [0.518, 10.448, 18.06], [4.816, 0.423, 19.63], [7.595, 8.708, 18.715], [5.667, 3.59, 22.042], [7.32, 4.856, 20.034], [1.531, 8.842, 22.324], [0.416, 0.091, 22.035], [0.094, 5.341, 23.851], [5.34, 5.341, 23.854], [2.386, 9.131, 16.23], [5.358, 3.586, 19.794], [9.445, 7.09, 23.428], [8.193, 0.083, 21.848], [8.806, 6.972, 18.396], [3.982, 2.222, 19.566], [3.328, 0.458, 17.913], [10.071, 0.024, 19.874], [2.94, 3.592, 21.844], [9.45, 0.087, 23.428], [8.153, 5.342, 23.802], [8.156, 1.842, 23.803], [9.398, 0.075, 16.663], [2.9, 5.346, 23.798], [5.182, 8.877, 15.751], [0.227, 5.314, 20.257], [6.78, 8.84, 22.332], [2.935, 7.099, 21.842], [0.414, 3.592, 22.036], [2.903, 1.842, 23.797], [4.192, 7.091, 23.427], [5.344, 1.839, 23.854], [4.796, 7.331, 19.659], [5.955, 0.439, 13.261], [8.153, 8.839, 23.804], [7.488, 5.396, 18.019], [7.71, 4.698, 16.101], [4.578, 5.922, 15.303], [8.545, 0.077, 18.579], [2.854, 1.824, 16.396], [2.371, 3.987, 14.115], [7.919, 4.792, 13.742], [9.101, 8.733, 20.134], [6.569, 2.827, 16.123], [4.07, 0.697, 12.96], [0.376, 7.18, 16.393], [5.032, 7.935, 12.746], [4.336, 4.366, 14.161], [6.401, 1.791, 20.253], [6.113, 3.744, 17.926], [9.845, 1.839, 13.721], [0.022, 0.678, 14.946], [0.957, 7.478, 18.046], [10.187, 5.629, 16.162], [10.268, 8.789, 15.933], [6.352, 3.606, 14.203], [1.268, 9.582, 14.59], [1.664, 10.203, 10.394], [4.017, 2.604, 12.383]]}, "structure_after_r2SCAN": {"cell_angstrom": [10.5, 10.5, 29.0], "elements": "O Si Si Si O O O Si O O O Si Si O Si O Si Si Si O Si O O Si O O O Si Si O O O O O Si O O Si O O Si O O O O Si O O Si O O O O Si O Si O O O Si Si O O Si O O O O O O O O Hf O O Hf O O O O Hf O O Hf Hf O Hf O O O Hf O Hf O O O O O Hf O Hf O O O Hf O O Hf O O Hf Hf O O Hf O O O O Hf Hf O O O O Hf O Hf O O Hf O O O Hf O O O Hf O Hf O O Hf O O O Zr O Zr O Zr Zr Al O Zr O O Al O O O O O Zr O O", "tags": "11100011111001000110111001011001110001011000001100101011000001110010000121212211121221122211111221212111221211112122221122111122221211222222112111111111111111111111111", "positions_angstrom": [[1.636, 7.24, 15.111], [3.711, 4.075, 11.368], [6.745, 6.96, 9.102], [1.159, 3.825, 5.934], [6.919, 7.622, 5.95], [6.469, 1.469, 6.171], [9.97, 4.42, 9.937], [8.352, 4.366, 10.25], [8.522, 1.043, 13.17], [7.229, 0.775, 10.936], [3.383, 8.376, 10.726], [8.874, 3.632, 6.26], [10.361, 4.846, 8.435], [8.413, 2.238, 16.412], [3.841, 4.795, 5.738], [1.033, 4.197, 7.521], [7.846, 0.888, 6.849], [8.207, 1.341, 9.811], [3.217, 9.882, 10.114], [4.77, 3.497, 5.339], [6.553, 7.848, 12.141], [9.771, 0.89, 10.026], [2.665, 1.086, 14.592], [8.081, 8.376, 6.834], [1.217, 0.791, 8.171], [8.156, 4.342, 11.85], [1.856, 8.238, 7.352], [6.026, 10.238, 16.427], [0.445, 10.504, 9.345], [8.982, 2.022, 6.553], [10.392, 9.069, 8.804], [7.582, 9.684, 16.473], [7.447, 9.168, 12.405], [7.257, 6.7, 13.032], [2.26, 1.358, 7.068], [3.602, 4.779, 7.337], [3.718, 9.927, 8.561], [7.309, 0.283, 12.464], [2.317, 4.683, 5.146], [7.93, 2.919, 9.691], [1.249, 4.211, 12.758], [7.567, 8.204, 8.393], [1.594, 2.268, 5.919], [10.159, 4.002, 5.308], [4.715, 6.122, 5.416], [6.066, 3.047, 6.222], [6.307, 7.553, 10.555], [4.064, 0.372, 11.041], [0.318, 7.854, 7.827], [0.245, 6.421, 8.601], [2.649, 6.916, 12.81], [8.157, 9.908, 6.292], [2.121, 4.418, 11.392], [4.162, 3.597, 8.28], [0.482, 2.812, 12.622], [1.172, 6.994, 13.494], [7.372, 3.883, 5.698], [3.384, 2.216, 7.88], [7.768, 0.681, 8.434], [3.17, 9.232, 7.185], [5.41, 7.195, 6.426], [4.153, 3.883, 9.844], [7.558, 5.607, 9.538], [3.531, 8.177, 12.316], [5.585, 6.609, 7.941], [2.811, 0.039, 6.292], [2.981, 9.454, 13.224], [9.612, 7.793, 6.706], [8.996, 4.578, 7.582], [4.389, 8.449, 6.494], [5.712, 3.369, 7.794], [0.375, 5.636, 13.05], [3.991, 0.444, 23.364], [4.486, 5.776, 19.989], [5.463, 0.446, 21.979], [2.179, 9.524, 18.266], [2.698, 9.202, 23.736], [7.983, 7.444, 21.785], [5.772, 10.301, 18.064], [6.215, 9.067, 20.199], [3.667, 7.858, 15.909], [7.986, 3.945, 21.786], [9.305, 3.631, 14.392], [3.991, 3.945, 23.367], [6.575, 5.698, 22.271], [6.178, 7.368, 18.191], [10.265, 7.572, 19.635], [5.458, 7.446, 21.977], [-0.108, 2.194, 23.787], [-0.109, 9.196, 23.79], [9.817, 3.989, 16.329], [1.004, 9.292, 20.096], [9.274, 4.14, 20.121], [10.119, 2.336, 20.144], [3.517, 7.815, 17.873], [2.738, 0.446, 21.779], [5.139, 9.194, 23.792], [3.648, 9.5, 19.747], [9.243, 3.945, 23.368], [0.442, 8.4, 13.224], [1.324, 5.699, 22.265], [4.245, 3.317, 15.833], [9.024, 4.357, 18.2], [1.047, 3.049, 16.644], [1.328, 2.197, 22.264], [0.207, 7.448, 21.974], [4.571, 5.168, 12.186], [6.578, 2.195, 22.272], [5.831, 1.225, 15.917], [0.416, 10.763, 17.981], [4.672, 0.769, 19.518], [7.5, 9.035, 18.666], [5.463, 3.946, 21.98], [7.228, 5.169, 19.921], [1.327, 9.198, 22.263], [0.212, 0.447, 21.974], [-0.111, 5.696, 23.79], [5.136, 5.696, 23.793], [2.285, 9.433, 16.185], [5.239, 3.936, 19.69], [9.241, 7.446, 23.367], [7.989, 0.439, 21.787], [8.719, 7.303, 18.327], [3.849, 2.594, 19.449], [3.238, 0.766, 17.853], [9.96, 0.371, 19.78], [2.736, 3.948, 21.783], [9.246, 0.443, 23.366], [7.949, 5.698, 23.741], [7.952, 2.198, 23.742], [9.307, 0.374, 16.572], [2.696, 5.701, 23.736], [5.099, 9.161, 15.7], [0.079, 5.66, 20.208], [6.576, 9.196, 22.27], [2.731, 7.455, 21.781], [0.21, 3.948, 21.975], [2.699, 2.198, 23.736], [3.988, 7.447, 23.365], [5.139, 2.195, 23.793], [4.708, 7.678, 19.559], [5.925, 0.62, 13.244], [7.949, 9.195, 23.743], [7.41, 5.717, 17.906], [7.646, 4.958, 16.013], [4.465, 6.204, 15.282], [8.44, 0.406, 18.503], [2.75, 2.102, 16.304], [2.251, 4.243, 14.056], [7.854, 4.955, 13.665], [8.991, 9.079, 20.083], [6.448, 3.122, 16.073], [4.038, 0.891, 12.94], [0.268, 7.471, 16.34], [5.064, 8.058, 12.768], [4.211, 4.655, 14.118], [6.245, 2.142, 20.182], [5.996, 4.11, 17.834], [9.793, 2.09, 13.647], [-0.028, 0.954, 14.89], [0.863, 7.796, 17.985], [10.118, 5.903, 16.142], [10.167, 9.071, 15.851], [6.23, 3.859, 14.168], [1.191, 9.82, 14.518], [1.644, 10.229, 10.395], [3.92, 2.8, 12.393]]}, "run_times": ["melt and quench of 2 cells with the learned potential PET-MAD, 64 runs (167 atoms): 2,811 to 7,148 s each on 4 vCPUs (AMD EPYC, Intel Xeon).", "r²SCAN relaxation, 128 runs (167 atoms): 130 to 963 s each on 16 vCPUs (AMD EPYC, Intel Xeon).", "HSE06 single point, 4 runs (167 atoms): 444 to 1,041 s each on 16 vCPUs (AMD EPYC, Intel Xeon)."]}